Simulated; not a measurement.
{"formula": "CeAc2CoO6", "space_group": "P2_1/c", "property": "effective masses", "method": {"name": "r²SCAN+U without spin–orbit coupling or phonons, as the bare bands' conductivity masses, averaged over each edge's carriers at 300 K", "program": "The DFT code and BoltzTraP2 26.3.1", "known_error": "We have no test on magnets or on bands as narrow as its electrons', whose masses depend strongly on the functional and the U, and whose real carriers often hop as small polarons."}, "notes": ["A carrier's mass is the harmonic mean over directions.", "The distance to the next band is the least at one k-point, among the states within 0.1 eV of the edge.", "Spin–orbit coupling on its heavy atoms can change the masses markedly.", "The moments are held in their order, which a real crystal may have lost at 300 K. Another order, even of nearly the same energy, can halve or double a heavy mass.", "Values are capped at 50 mₑ. A heavier mass is only rough, and the interpolation's noise can make it far too light.", "These masses can depend strongly on the U, and with the same U two codes differed by a quarter in one of our tests. Real carriers in such a crystal may hop as small polarons, which are left out.", "Coordinates of k are in the reciprocal axes of the conventional cell.", "The remaining notes are on the crystal's structure and ground state.", "In our tests on oxides, the gap in r²SCAN with a U missed measured ones by 0.5 eV on average, and was about as often too wide as too narrow.", "r²SCAN+U can choose the wrong magnetic order, or give one to a crystal that really has none."], "caution": "Some of these results are doubtful; see the notes after them.", "structure": {"cell": {"a": 5.912, "b": 6.034, "c": 10.245, "beta": 124.55}, "sites": [["Ce", "2a", 0, 0, 0], ["Co", "2d", 0.5, 0, 0.5], ["Ac", "4e", 0.2648, 0.0478, 0.7514], ["O", "4e", 0.1558, 0.0342, 0.2553], ["O", "4e", 0.2661, 0.7012, 0.0549], ["O", "4e", 0.3536, 0.2078, 0.0516]], "relaxed_in": "r²SCAN+U (U = 1 eV on Ce and 2.3 eV on Co)", "starting_structure": "a calculated one from the Alexandria database"}, "values": {"electron_mass_mₑ": "over 50", "electron_masses_by_direction_mₑ": {"at 17° from c": "over 50", "along b": "over 50", "at 17° from the normal to the bc plane": "over 50"}, "electron_density_of_states_mass_mₑ": 32, "effective_density_of_conduction_states_at_300_K_per_cm3": 4.6e+21, "conduction_bottom_at": "zone-boundary point k = (0.5, 0, 0)", "distance_to_the_next_conduction_band_of_its_spin_eV": 0.02, "hole_mass_mₑ": 1.9, "hole_masses_by_direction_mₑ": {"along b": 1.2, "along a": 2.1, "normal to the ab plane": 4.2}, "hole_density_of_states_mass_mₑ": 2.0, "effective_density_of_valence_states_at_300_K_per_cm3": 7e+19, "valence_top_at": "zone-boundary point k = (0, 0.5, 0.5)", "distance_to_the_next_valence_band_of_its_spin_eV": 0.11}, "ground_state": {"method": "r²SCAN+U", "program": "dft", "energy_above_hull_meV_per_atom": 62, "magnetic_order": "antiferromagnetic", "kind_of_order_is_decided_in_this_method": false}, "notes_on_the_results": {"notes": ["Electrons, whose edge lies at the zone-boundary point k = (0.5, 0, 0): 240 mₑ at 17° from c, 570 along b and 770 at 17° from the normal to the bc plane, with a harmonic mean of 420. Their density-of-states mass, with all bands and valleys, is 32.1 mₑ. At the edge's own wavevector, the next band of its spin lies 0.04 eV higher. Among the states within 0.1 eV of the edge, that vertical distance falls to about 0.02 eV.", "The conduction band may be cerium's 4f, which r²SCAN misplaces.", "The remaining notes are on the crystal's structure and ground state.", "The magnetic order is undecided, since the lowest states are too close to rank with confidence."]}, "run_times": {"this_property": ["r²SCAN+U single point with band energies, 5 runs (20 atoms, 140 k-points, spin-polarised): from 96 s (bands at 101 k-points) to 9.4 min (bands at 296 k-points) on 16 vCPUs (Intel Xeon), summing to 31 min.", "BoltzTraP2, band interpolation and Boltzmann transport (20 atoms, 26 bands, 618 irreducible k-points): 13 s on 4 vCPUs (Intel Xeon).", "Together these used 8.2 vCPU-hours."]}}